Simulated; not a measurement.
{"formula": "Mn3GeN", "space_group": "I4/mcm", "property": "magnetic ground state among collinear orders", "method": {"name": "r²SCAN", "program": "dft", "known_error": "On metals of V to Ni other than oxides and halides in our tests, it told rightly whether a magnet has a net moment or is an antiferromagnet in 82 of 96, made strong magnets' net moments 14% too large on average, and gave moments to 13 of 22 that have no magnetic order. Its competing phases and elements may have used one too. Put on one zero, their energies agreed within 0.13 meV per atom in nine of ten, but about one magnetic run in fifty ended in another state."}, "notes": ["The moments are spins alone, and a site's is that within a sphere whose radius is about 0.4 of its atom's shortest bond.", "A label such as Mn1 counts that element's sites, in the structure's order.", "Moments that are too large can reverse the polarisation's sign, as they do in iron.", "In our tests r²SCAN made most magnetic metals' net moments too large, a few by over half. A weak moment can be several times too large, and even a large one may not be real.", "r²SCAN's large moments on Mn made several metals' volumes over 5% too large in our tests."], "caution": "Some of these results are doubtful; see the notes after them.", "structure": {"cell": {"a": 5.534, "c": 8.19}, "sites": [["Mn", "4a", 0, 0, 0.25], ["Mn", "8h", 0.201, 0.701, 0], ["Ge", "4b", 0, 0.5, 0.25], ["N", "4c", 0, 0, 0]], "relaxed_in": "r²SCAN", "starting_structure": "a calculated one from the Materials Project"}, "values": {"magnetic_order": "ferrimagnetic", "kind_of_order_is_decided_in_this_method": true, "net_moment_μB_per_formula_unit": 3.25, "magnetisation_T": 0.6, "site_moments_μB": {"Mn1": -3.24, "Mn2": 3.06, "N": -0.03}, "spin_polarisation_at_fermi_level_percent": -24, "list_of_orders": [{"order": "the ground state's order (spins opposed in none of the Mn2–Mn2 pairs at 2.82 Å, all of the Mn1–Mn2 pairs at 2.86 Å, none of the Mn1–Mn1 pairs at 3.91 Å, none of the Mn2–Mn2 pairs at 3.99 Å and none of the Mn1–Mn1 pairs at 4.09 Å)", "energy_meV_per_magnetic_atom": -230}, {"order": "spins opposed in all of the Mn2–Mn2 pairs at 2.82 Å, half of the Mn1–Mn2 pairs at 2.86 Å, all of the Mn1–Mn1 pairs at 3.91 Å, none of the Mn2–Mn2 pairs at 3.99 Å and all of the Mn1–Mn1 pairs at 4.09 Å", "energy_meV_per_magnetic_atom": -196}, {"order": "spins opposed in half of the Mn2–Mn2 pairs at 2.82 Å, half of the Mn1–Mn2 pairs at 2.86 Å, all of the Mn1–Mn1 pairs at 3.91 Å, all of the Mn2–Mn2 pairs at 3.99 Å and all of the Mn1–Mn1 pairs at 4.09 Å", "energy_meV_per_magnetic_atom": -157}, {"order": "parallel spins", "energy_meV_per_magnetic_atom": 0}]}, "measured": ["Measured: saturation moment per atom 0.158 μB (T4 tetragonal, approximate, extrapolated to 0 K and infinite field)."], "ground_state": {"method": "r²SCAN", "program": "dft", "energy_above_hull_meV_per_atom": 9}, "notes_on_the_results": {"notes": ["By their coarse meshes of k-points, the list's energies can be several meV off.", "The polarisation is averaged over about 0.1 eV, and is negative since it favours the minority spin.", "The crystal lies 9 meV per atom above another structure of this formula, one built by analogy with a form of V₃GeN, in space group Cmcm.", "Spins are parallel out to 2.82 Å, and opposed in all of the Mn1–Mn2 pairs at 2.86 Å and in none of the Mn2–Mn2 pairs at 3.15 Å. The pairs that N bridges at over 140° are Mn–N–Mn at 3.99 Å (180°) and 4.09 Å (180°), all parallel.", "This is the lowest state found from 30 collinear starts. The list's distances and energies, per Mn, are from rougher runs with fewer k-points, on one structure close to the final one. With the two compared states relaxed and with the full k-points, this state lies 220 meV per Mn below parallel spins. The list leaves out further states, from −155 up."]}}